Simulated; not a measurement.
{"formula": "TmFe2O4", "space_group": "R-3m", "property": "magnetic ground state among collinear orders", "method": {"name": "r²SCAN", "program": "our DFT code", "known_error": "On oxides and halides that come out as metals without a U in our tests, it told rightly whether a magnet has a net moment or is an antiferromagnet in 25 of 44, and gave moments to 32 of 38 that have no magnetic order. Its competing phases and elements may have used any of our builds. Put on one zero, their energies agreed within 0.13 meV per atom in nine of ten, but about one magnetic run in fifty ended in another state."}, "notes": ["The moments are spins alone, and a site's is that within a sphere whose radius is about 0.4 of its atom's shortest bond.", "A label such as O1 counts that element's sites, in the structure's order.", "Tm is calculated as trivalent, with its 4f electrons held in the core, so their moment and levels are left out. Its PAW file is pslibrary's, regenerated with an added f projector that was set by agreement with VASP.", "Plain r²SCAN's moments in the antiferromagnetic metals that we tested were about right where the measured ones are large, but 1 to 2 μB too high where those are about 2 μB or less. Plain r²SCAN also gives moments, small or large, to many metals that have no magnetic order.", "Without a U, r²SCAN can turn an insulating oxide or halide with moments into a metal.", "r²SCAN puts the magnetic metals Cr, Fe and Co too low in energy beside many of their compounds, so this crystal's energy above the hull may be too high."], "caution": "Some of these results are doubtful; see the notes after them.", "values": {"magnetic_order_without_4f_moments": "antiferromagnetic", "kind_of_order_is_decided_in_this_method": false, "net_moment_without_4f_moments_μB_per_formula_unit": 0.0, "site_moments_without_4f_moments_μB": {"Fe": [3.55, -3.55], "O1": [0.15, -0.15], "O2": [0.09, -0.09]}, "list_of_orders": [{"order": "spins opposed in 1/3 of the Fe–Fe pairs at 3.03 Å, 2/3 at 4.59 Å and 2/3 at 6.27 Å", "energy_meV_per_magnetic_atom": -55}, {"order": "spins opposed in 1/3 of the Fe–Fe pairs at 3.03 Å, 2/3 at 4.59 Å and 1/3 at 6.27 Å", "energy_meV_per_magnetic_atom": -55}, {"order": "the ground state's order (spins opposed in 1/3 of the Fe–Fe pairs at 3.03 Å, all at 4.59 Å and 1/3 at 6.27 Å)", "energy_meV_per_magnetic_atom": -52}, {"order": "spins opposed in 1/3 of the Fe–Fe pairs at 3.03 Å, all at 4.59 Å and 2/3 at 6.27 Å", "energy_meV_per_magnetic_atom": -51}, {"order": "parallel spins", "energy_meV_per_magnetic_atom": 0}, {"order": "spins opposed in all of the Fe–Fe pairs at 3.03 Å, all at 4.59 Å and none at 6.27 Å", "energy_meV_per_magnetic_atom": 60}]}, "structure": {"cell": {"a": 3.434, "c": 24.776}, "sites": [["Tm", "3a", 0, 0, 0], ["Fe", "6c", 0, 0, 0.2127], ["O", "6c", 0, 0, 0.1269], ["O", "6c", 0, 0, 0.2918]], "relaxed_in": "r²SCAN", "starting_structure": "a calculated one from the Materials Project"}, "ground_state": {"method": "r²SCAN", "program": "our DFT code", "energy_above_hull_meV_per_atom": 46}, "notes_on_the_results": {"notes": ["By their coarse meshes of k-points, the list's energies can be several meV off.", "The magnetic order is undecided, since the states that were compared may fill their orbitals differently. The values are for the one that ends lowest. Spins are opposed in 1/3 of the Fe–Fe pairs at 3.02 Å and in 2/3 at 3.43 Å. The spins form alternating (012) layers, 2.9 Å apart.", "This is the lowest state found from 11 collinear starts. The list's distances and energies, per Fe, are from rougher runs with fewer k-points, on the structure relaxed from parallel spins. With the two compared states relaxed and with the full k-points, this state lies 70 meV per Fe below parallel spins. The order that is lowest in the list ends 0.3 meV per Fe above this one. The list leaves out further states, from −18.7 up.", "This order drops a symmetry axis through the Fe ions, whose partly filled d level can then take a filling of its orbitals that parallel spins may have missed. So its difference from parallel spins may not be a coupling of the spins, and the order is in doubt.", "In its magnetic order, a distortion strains the crystal by up to 0.8% and shifts atoms by up to 0.08 Å, which is averaged out in the structure that is given."]}}